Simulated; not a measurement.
{"formula": "Fr2AgCuF6", "space_group": "I4/mmm", "property": "magnetic ordering temperature, exchange couplings and magnons", "method": {"name": "r²SCAN fit to collinear orders' energies, with a classical Monte Carlo", "program": "The DFT code and UppASD 6.0.2", "known_error": "Our tests had too few crystals with such spins to give its error."}, "notes": ["The couplings are from the energies of collinear orders, with the relaxed crystal held. 14 runs were made, in cells of up to 40 atoms. The k-meshes have 32 to 72 points.", "The Curie–Weiss temperature is much rougher than an ordering temperature, and can have the wrong sign where couplings compete.", "With the same couplings, quantum spins S would have mean-field and Curie–Weiss temperatures (S + 1)/S times as large as these classical ones.", "The values leave out spin–orbit coupling.", "The remaining notes are on the crystal's structure and ground state.", "Nearly all the compounds of Fr from which the hull is built are copies of like elements' compounds, so a missing competing phase is likelier than usual.", "r²SCAN can choose the wrong magnetic order, or give one to a crystal that really has none."], "caution": "Some of these results are doubtful; see the notes after them.", "values": {"neel_temperature_K": null}, "structure": {"cell": {"a": 6.299, "c": 8.596}, "sites": [["Fr", "4d", 0, 0.5, 0.25], ["Ag", "2a", 0, 0, 0], ["Cu", "2b", 0, 0, 0.5], ["F", "4e", 0, 0, 0.2715], ["F", "8h", 0.2832, 0.2832, 0]], "relaxed_in": "r²SCAN", "starting_structure": "a guess, made by putting other elements into another crystal's structure, with its cell estimated from like compounds, by learned potentials and a fit to DFT's volumes"}, "ground_state": {"method": "r²SCAN", "program": "dft", "energy_above_hull_meV_per_atom": 0, "magnetic_order": "antiferromagnetic"}, "notes_on_the_results": {"notes": ["This fit gave KCuF₃ five times its measured temperature, so with spins on Cu none of the figures below is given as a value.", "They are fitted to E = −Σ J e·e over pairs of unit vectors, so a positive J favours parallel spins. There are 4 couplings, out to 8.9 Å, which take in those of longer bonds. The fit misses the energies by 0.56 meV per spin, where those energies span 40 meV per spin. So large a misfit could hide weak couplings that matter, so the results are rough. The spins are Cu 2.0 μB, by the orders' net moments.", "The chief couplings in meV, each with the first atom's number of such neighbours and how their spins lie: Cu–Cu −4.99 (8 at 6.19 Å, opposed), −1.56 (4 at 6.30 Å, parallel), −1.52 (2 at 8.60 Å, parallel), −0.65 (4 at 8.91 Å, parallel).", "All of one atom's couplings add up to: Cu +28.0 meV. In such a sum each counts as positive where it favours this order. In the model, parallel spins lie 40 meV per spin above this order, with the structure held.", "In the model this order is stable against every small turn, so no spiral, canting or other order lies lower.", "In a classical Monte Carlo (UppASD) it orders at 73 K, against 108 K in mean field. The Curie–Weiss temperature is −200 K for these classical spins.", "Magnons, by UppASD's linear spin-wave theory without anisotropy: their band is 34 meV wide, and long waves travel at 22 km/s in the fastest direction and 12 in the slowest.", "The remaining notes are on the crystal's structure and ground state.", "Without a U, the gap in r²SCAN of a compound with moments on an open d shell can be several times too narrow."]}, "run_times": {"this_property": ["r²SCAN single point, 2 runs (20 atoms, 64 k-points, spin-polarised): 64 s to 1.8 min each on 4 vCPUs (Intel Xeon).", "r²SCAN single point, 12 runs (spin-polarised): from 30 s (20 atoms, 64 k-points) to 98 s (40 atoms, 32 k-points) on 16 vCPUs, summing to 12 min.", "UppASD, classical Heisenberg Monte Carlo temperature scan with the model's ground state and spin waves (2 spins and 18 couplings per cell, supercells of some thousands of spins): 18 s on 16 vCPUs (Intel Xeon).", "Together these used 3.5 vCPU-hours."]}}